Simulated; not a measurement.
{"formula": "Ce2Pd2Cd", "space_group": "P4/mbm", "property": "magnetic moments under pressure", "method": {"name": "r²SCAN, from cells of slightly less and more volume with the shape and atoms relaxed, at 0 K", "program": "dft", "known_error": "In our tests of r²SCAN on three strongly magnetic metals, the net moment's fall with pressure was within 12% of the measured one in two of them, but three times too small in YFe₂, and in 29 crystals whose d ln m/d ln V was 1 or more, another meta-GGA found no magnetic order in half, and typically differed by a factor of two in the rest."}, "notes": ["The remaining notes are on the crystal's structure and ground state.", "r²SCAN leaves the 4f electron of trivalent Ce at the Fermi level, which can make an insulator a metal. A partly filled 4f shell has several states in r²SCAN, and a calculation can end in one that is up to 0.1 eV per atom above the lowest.", "r²SCAN can give a metal moments that are too large, or that the real one lacks, and can choose the wrong order."], "caution": "Some of these results are doubtful; see the notes after them.", "structure": {"cell": {"a": 7.815, "c": 3.902}, "sites": [["Ce", "4g", 0.1749, 0.6749, 0], ["Pd", "4h", 0.3713, 0.8713, 0.5], ["Cd", "2b", 0, 0, 0.5]], "relaxed_in": "r²SCAN", "starting_structure": "a calculated one from the Materials Project"}, "values": {"log_moment_slope_with_log_volume": 0.76, "hydrostatic_bulk_modulus_GPa": 70.9}, "ground_state": {"method": "r²SCAN", "program": "dft", "energy_above_hull_meV_per_atom": 0, "magnetic_order": "antiferromagnetic", "kind_of_order_is_decided_in_this_method": false}, "notes_on_the_results": {"notes": ["With 2% less and more volume (steps of 0.02 in ln V), and the shape and atoms relaxed, in the same magnetic order, the pressure changes by +1.48 and −1.36 GPa, which is a bulk modulus of 70.9 GPa. Each 1% of volume changes a by 0.34% and c by 0.32%.", "The integral of the spin density's size, which is 0.43 μB per atom, changes by −1.60% when squeezed and by +1.46% when stretched, so d ln m/d ln V is 0.76.", "Its elastic constants didn't settle whether the structure is mechanically stable, and these results are for it with its symmetry kept.", "The remaining notes are on the crystal's structure and ground state.", "The magnetic order is undecided, since the lowest states are too close to rank with confidence.", "A distortion to a lower symmetry strains the crystal by up to 0.3%, which is averaged out in the structure that is given."]}, "run_times": {"this_property": ["r²SCAN relaxation in a fixed cell, with its SCF unconverged, 8 runs (20 atoms, 200 k-points, spin-polarised): 13 to 21 min each on 16 vCPUs (AMD EPYC), summing to 2.4 h.", "r²SCAN relaxation in a fixed cell, 8 runs (20 atoms, 200 k-points, spin-polarised): from 50 min to 75 min (both of those: 4 steps) on 32 vCPUs (AMD EPYC), summing to 8.2 h.", "Together these used 300 vCPU-hours."]}}